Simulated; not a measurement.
{"formula": "Sc3CoBi", "space_group": "P2_1/m", "property": "magnetic moments under pressure", "method": {"name": "r²SCAN, from cells of slightly less and more volume with the shape and atoms relaxed, at 0 K", "program": "dft", "known_error": "In our tests of r²SCAN on three strongly magnetic metals, the net moment's fall with pressure was within 12% of the measured one in two of them, but three times too small in YFe₂, and in 29 crystals whose d ln m/d ln V was 1 or more, another meta-GGA found no magnetic order in half, and typically differed by a factor of two in the rest."}, "notes": ["The values leave out spin–orbit coupling.", "The remaining notes are on the crystal's structure and ground state.", "r²SCAN puts the magnetic metals Cr, Fe and Co too low in energy beside many of their compounds, so one that has been made can seem unstable, most of all where that element is among its competing phases."], "caution": "The crystal's structure or ground state is in some doubt; see the notes after the results.", "values": {"log_moment_slope_with_log_volume": 4.36, "hydrostatic_bulk_modulus_GPa": 63.7}, "structure": {"cell": {"a": 7.478, "b": 4.121, "c": 7.799, "beta": 115.08}, "sites": [["Sc", "2e", 0.0325, 0.25, 0.2442], ["Sc", "2e", 0.3268, 0.25, 0.9119], ["Sc", "2e", 0.6868, 0.25, 0.406], ["Co", "2e", 0.0677, 0.25, 0.5899], ["Bi", "2e", 0.6778, 0.25, 0.8011]], "relaxed_in": "r²SCAN", "starting_structure": "a calculated one from the Alexandria database"}, "ground_state": {"method": "r²SCAN", "program": "dft", "energy_above_hull_meV_per_atom": 78, "magnetic_order": "antiferromagnetic"}, "notes_on_the_results": {"notes": ["With 2% less and more volume (steps of 0.02 in ln V), and the shape and atoms relaxed, in the same magnetic order, the pressure changes by +1.34 and −1.21 GPa, which is a bulk modulus of 63.7 GPa. Each 1% of volume changes a by 0.28%, b by 0.38% and c by 0.27%, and the angles too.", "The integral of the spin density's size, which is 0.19 μB per atom, changes by −7.83% when squeezed and by +9.61% when stretched, so d ln m/d ln V is 4.36.", "The remaining notes are on the crystal's structure and ground state.", "DFT often gives a metal weak moments that the real one lacks, so this one's may not be real."]}, "run_times": {"this_property": ["r²SCAN relaxation in a fixed cell, 11 runs (20 atoms, 210 k-points, spin-polarised): from 2.0 min (2 steps) to 5.1 min (4 steps) on 16 vCPUs (Intel Xeon), summing to 32 min."]}}